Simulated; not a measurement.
{"material": "amorphous Hf₇₆Al₁₃La₁₁ oxynitride with 34% N", "family": "amorphous high-κ oxides", "design": {"base": "Hf", "second": "Al", "second_percent": 13, "third": "La", "third_percent": 11, "fourth": null, "fourth_percent": 0, "nitrogen": 34}, "nominal_atomic_percent": {"Al": 4.99, "Hf": 29.15, "La": 4.22, "N": 20.96, "O": 40.68}, "method": "One cell of this glass, which learned potentials quenched from the melt and DFT then relaxed. One cell's values scatter about the glass's. Springs kept the hot anions from pairing. So fast a quench leaves more disorder than a real glass has, and the composition may really crystallise or unmix. VASP then calculated the cells in r²SCAN+rVV10 at one k-point, without spin. A cell counts as relaxed if no force is over 0.15 eV/Å. A learned potential proposes how the ions follow a strain or a field, and directions in which it slides are pinned. That can leave one cell's modulus a fifth too high. The moduli are Voigt's averages, an upper bound. Neighbours are counted within 1.32 times the cation's usual distance to its three nearest anions, and their means are over the cations. The mean bond length averages each kind of bond's median. The formation energy is from the elements' crystals and molecules, whose runs had their own cutoff and k-meshes, with no correction. The electrons' responses are plain r²SCAN's. The spectrum is of independent electrons on a finer mesh, with the empty bands raised by HSE06's shift. Tauc's line is fitted where α is 30,000 to 200,000 per cm, and no gap is given where it ends well below the cells' lowest transitions. The index is at 633 nm, from ε∞ in a finite field, with that spectrum's dispersion.", "check_against_measurements": {"summary": "Against measurements on dense films and bulk glasses of oxides and oxynitrides, this method's mean error, and its root-mean-square error in a change, were: density 1% low and 5% (45 cases); Young's modulus 18% low and 21% (29 cases); index 1% high and 3% (34 cases); dielectric constant κ 3% low and 37% (76 cases); Tauc gap 13% low and 23% (31 cases, and 1 with no value). Over amorphous materials of all sorts, they were 1% high and 2% for 50 bond lengths, and 1% high and 13% for 53 coordination numbers. No formation energy or thermal conductivity was compared.", "properties": {"density": {"bar": "met", "least_change_taken_as_resolved": "12%"}, "Young's modulus": {"bar": "missed, with an error in a change of 21% (23% among films), against a bar of 11% and 64% for predicting no change", "least_change_taken_as_resolved": "26%"}, "refractive index": {"bar": "missed, with an error in a change of 4.1% among films, against a bar of 3.5% and 19% for predicting no change", "least_change_taken_as_resolved": "7%"}, "dielectric constant κ": {"bar": "missed, with an error in a change of 37% (45% among films), against a bar of 15% and 90% for predicting no change", "least_change_taken_as_resolved": "57%"}, "Tauc gap": {"bar": "missed, with an error in a change of 23%, against a bar of 9% and 39% for predicting no change", "least_change_taken_as_resolved": "26%"}, "mean bond length": {"bar": "missed, with an error in a change of 2.7% among films, against a bar of 2% and 22% for predicting no change", "least_change_taken_as_resolved": "4%"}, "mean coordination number": {"bar": "missed, with an error in a change of 13% (15% among films), against a bar of 10% and 69% for predicting no change", "least_change_taken_as_resolved": "17%"}}}, "atoms_in_the_cell": {"Al": 5, "Hf": 30, "La": 4, "N": 21, "O": 42}, "density_g_per_cm3": 8.62, "youngs_modulus_gpa": 143.122, "mean_coordination": 5.769, "mean_bond_length_angstrom": 2.142, "formation_energy_ev_per_atom": -2.973, "bulk_modulus_gpa": 139.501, "shear_modulus_gpa": 53.845, "failures": [], "structure_from_the_learned_potential": {"cubic_cell_side_angstrom": 11.077, "positions_angstrom": {"Al": [[7.375, 3.997, 8.019], [3.86, 7.651, 7.041], [9.851, 1.596, 6.401], [7.828, 9.627, 2.179], [6.814, 1.95, 6.45]], "Hf": [[2.367, 8.688, 2.707], [1.051, 3.009, 0.865], [9.139, 4.402, 2.44], [4.138, 9.087, 0.052], [7.043, 7.503, 7.516], [9.532, 4.646, 6.068], [2.89, 0.514, 2.905], [4.415, 1.172, 0.341], [0.513, 6.615, 1.084], [4.173, 2.602, 5.215], [6.558, 1.745, 3.059], [4.625, 3.143, 8.424], [0.998, 2.678, 4.199], [0.671, 7.82, 6.377], [9.886, 6.435, 8.598], [1.827, 0.835, 9.055], [7.062, 1.095, 9.761], [4.166, 3.908, 2.264], [4.681, 10.684, 8.325], [10.1, 2.617, 9.61], [2.663, 10.425, 5.69], [5.829, 6.805, 1.696], [10.348, 10.322, 4.779], [1.438, 8.436, 9.673], [10.009, 10.461, 8.137], [4.682, 6.008, 9.898], [2.942, 5.999, 4.233], [8.882, 7.361, 3.842], [7.215, 9.104, 10.171], [7.184, 3.923, 11.066]], "La": [[6.28, 5.31, 5.148], [10.906, 10.55, 1.124], [1.483, 4.412, 7.912], [5.881, 9.821, 4.813]], "N": [[8.137, 5.619, 7.414], [8.485, 2.857, 6.527], [9.134, 10.838, 6.344], [3.655, 9.967, 3.897], [2.823, 3.956, 3.93], [5.628, 10.562, 10.46], [5.918, 1.213, 5.013], [5.916, 7.68, 10.919], [8.077, 2.82, 9.416], [8.716, 5.407, 4.365], [6.047, 1.203, 8.016], [3.774, 1.532, 9.548], [6.105, 4.529, 9.393], [10.809, 1.315, 8.057], [2.586, 1.327, 4.849], [6.308, 2.161, 0.537], [1.25, 8.569, 0.804], [10.921, 6.06, 6.862], [4.263, 9.401, 6.626], [5.849, 3.588, 6.715], [3.226, 10.69, 1.086]], "O": [[11.066, 3.783, 2.715], [8.494, 9.553, 0.604], [3.079, 2.841, 0.906], [0.567, 10.385, 9.75], [4.664, 5.92, 3.254], [0.122, 6.852, 10.121], [10.188, 8.196, 5.059], [8.359, 7.763, 9.077], [4.486, 1.739, 2.556], [1.244, 2.704, 9.81], [10.793, 8.47, 8.159], [3.424, 4.698, 9.093], [2.04, 7.839, 4.85], [8.531, 10.821, 9.435], [9.904, 6.628, 2.225], [3.225, 3.12, 6.935], [7.212, 7.721, 5.528], [2.841, 0.404, 7.417], [0.993, 10.146, 3.284], [7.172, 8.048, 2.782], [10.653, 1.27, 4.783], [0.2, 3.548, 5.856], [6.737, 10.843, 2.697], [5.584, 3.56, 3.721], [9.228, 4.089, 0.435], [6.484, 9.345, 8.21], [4.77, 5.213, 0.758], [0.758, 9.949, 6.206], [1.891, 6.663, 2.633], [1.273, 4.912, 0.546], [7.243, 5.274, 1.706], [8.249, 2.72, 2.965], [10.588, 1.665, 0.258], [3.073, 9.831, 9.445], [4.2, 8.131, 1.873], [10.383, 4.456, 8.879], [3.189, 7.419, 10.264], [4.028, 6.317, 5.86], [9.278, 9.688, 3.149], [5.192, 6.943, 8.052], [2.22, 7.564, 7.757], [1.19, 1.564, 2.395]]}}, "structure_relaxed_by_dft": {"cubic_cell_side_angstrom": 11.054, "positions_angstrom": {"Al": [[7.37, 3.994, 8.006], [3.856, 7.605, 7.011], [9.81, 1.561, 6.398], [7.802, 9.593, 2.166], [6.798, 1.936, 6.433]], "Hf": [[2.339, 8.661, 2.704], [1.037, 3.006, 0.866], [9.12, 4.431, 2.449], [4.126, 9.077, 0.057], [7.036, 7.516, 7.485], [9.524, 4.626, 6.067], [2.872, 0.521, 2.88], [4.417, 1.165, 0.336], [0.478, 6.582, 1.094], [4.15, 2.585, 5.197], [6.55, 1.742, 3.036], [4.629, 3.139, 8.402], [0.969, 2.659, 4.187], [0.682, 7.813, 6.384], [9.866, 6.42, 8.585], [1.847, 0.828, 9.02], [7.074, 1.118, 9.757], [4.16, 3.893, 2.239], [4.685, 10.658, 8.298], [10.09, 2.596, 9.551], [2.645, 10.372, 5.675], [5.805, 6.798, 1.699], [10.334, 10.294, 4.77], [1.439, 8.401, 9.671], [10.018, 10.408, 8.121], [4.682, 6.001, 9.866], [2.897, 5.956, 4.23], [8.845, 7.369, 3.871], [7.214, 9.098, 10.147], [7.157, 3.964, 0.013]], "La": [[6.266, 5.285, 5.116], [10.866, 10.557, 1.11], [1.509, 4.442, 7.885], [5.842, 9.781, 4.735]], "N": [[8.117, 5.625, 7.406], [8.473, 2.839, 6.536], [9.106, 10.797, 6.348], [3.636, 9.951, 3.868], [2.823, 3.916, 3.918], [5.625, 10.554, 10.446], [5.905, 1.183, 4.989], [5.914, 7.67, 10.892], [8.062, 2.843, 9.417], [8.688, 5.405, 4.384], [6.028, 1.232, 8.024], [3.768, 1.522, 9.519], [6.099, 4.522, 9.362], [10.822, 1.3, 8.018], [2.56, 1.312, 4.834], [6.305, 2.181, 0.557], [1.237, 8.534, 0.802], [10.91, 6.05, 6.853], [4.265, 9.355, 6.589], [5.841, 3.571, 6.674], [3.19, 10.682, 1.049]], "O": [[11.043, 3.794, 2.715], [8.503, 9.513, 0.607], [3.06, 2.805, 0.92], [0.573, 10.353, 9.73], [4.601, 5.9, 3.226], [0.139, 6.794, 10.107], [10.203, 8.18, 5.046], [8.377, 7.817, 9.009], [4.476, 1.738, 2.55], [1.235, 2.688, 9.805], [10.796, 8.426, 8.166], [3.429, 4.682, 9.085], [2.076, 7.869, 4.874], [8.542, 10.82, 9.427], [9.852, 6.623, 2.243], [3.213, 3.101, 6.926], [7.218, 7.725, 5.496], [2.879, 0.393, 7.379], [0.973, 10.126, 3.295], [7.126, 8.04, 2.781], [10.613, 1.272, 4.788], [0.234, 3.584, 5.824], [6.704, 10.83, 2.62], [5.58, 3.542, 3.686], [9.214, 4.172, 0.434], [6.451, 9.341, 8.199], [4.839, 5.166, 0.728], [0.733, 9.941, 6.257], [1.801, 6.663, 2.681], [1.337, 4.909, 0.605], [7.231, 5.288, 1.755], [8.241, 2.731, 2.972], [10.527, 1.674, 0.256], [3.065, 9.808, 9.41], [4.172, 8.11, 1.872], [10.367, 4.433, 8.822], [3.2, 7.408, 10.241], [3.995, 6.247, 5.855], [9.209, 9.672, 3.19], [5.201, 6.92, 8.016], [2.233, 7.496, 7.749], [1.142, 1.544, 2.375]]}}, "run_times": ["melt and quench on the learned potential PET-MAD-S 1.6 (with VASP's single points, to correct its pressure), 6 runs (99 to 104 atoms): 6,214 to 6,660 s each on 4 vCPUs (AMD EPYC).", "r²SCAN+rVV10 relaxation in VASP, 6 runs (99 to 104 atoms): 515 to 2,769 s each on 16 vCPUs (AMD EPYC, Intel Xeon).", "r²SCAN response to a field in VASP, 4 runs (99 to 104 atoms): 2,716 to 4,007 s each on 16 vCPUs (AMD EPYC).", "r²SCAN+rVV10 force constants in VASP, 4 runs (99 to 104 atoms): 846 to 1,269 s each on 16 vCPUs (AMD EPYC, Intel Xeon).", "r²SCAN+rVV10 elastic constants in VASP, 6 runs (99 to 104 atoms): 1,096 to 4,616 s each on 16 vCPUs (AMD EPYC, Intel Xeon).", "HSE06 levels in VASP, 4 runs (99 to 104 atoms): 179 to 304 s each on 16 vCPUs (AMD EPYC, Intel Xeon).", "r²SCAN optical spectrum in VASP, 4 runs (99 to 104 atoms): 490 to 1,262 s each on 16 vCPUs (AMD EPYC)."]}